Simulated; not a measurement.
{"formula": "Zr3TaCo8", "space_group": "R3m", "property": "orbital make-up of the electronic states", "method": {"name": "r²SCAN, with Löwdin's projections of the states", "program": "our DFT code", "known_error": "In our tests on 61 crystals, our DFT code and VASP agreed within 0.05 eV on a centre and 1 point on a share nine times in ten, but another choice of orbitals often changes a share by 10 to 60% of itself, and typically moves a centre by 0.1 eV, or by 0.3 for an early metal's d and 0.7 for a metal's p."}, "notes": ["Our DFT code projects the states on free atoms' orbitals, made orthogonal by Löwdin's method, and our own script averages over energy, so counts and shares are approximate.", "A shell's centre is the mean energy of the middle 80% of its filled states, over all its element's atoms, and its marks are the means around their 10% and 90% points. Its count includes its share of the bonds, so a formally empty shell has one too.", "Energies are from the Fermi level, and states are counted down to −12 eV, or −17 for Zr 4d and Ta 5d. A shell may have gaps between its marks, so its centre is a mean and needn't be a level. Weight in a distant band can pull a mark far out, and the centre too.", "Densities of states are of both spins, and are converged to about 5%, except beside narrow peaks and in dips. Those at the Fermi level are averaged over about 0.1 eV, so beside a steep edge they take in its tail.", "The rest of the states lies in shells that aren't named, such as most elements' outer s, or in no orbital, as between the atoms. Most metals' empty p shells aren't projected on, so their neighbours' counts and shares take in part of that weight.", "These states are calculated without spin–orbit coupling, which would split Ta 5d.", "The remaining notes are on the crystal's structure and ground state.", "r²SCAN puts the magnetic metals Cr, Fe and Co too low in energy beside many of their compounds, so one that has been made can seem unstable, most of all where that element is among its competing phases.", "r²SCAN can give a metal moments that are too large, or that the real one lacks, and can choose the wrong order."], "values": {"filled_shells": {"Zr 4d": {"electrons_per_atom": 3.2, "centre_eV": -2.65, "lower_mark_eV": -4.9, "upper_mark_eV": -0.5}, "Ta 5d": {"electrons_per_atom": 4.1, "centre_eV": -2.57, "lower_mark_eV": -4.9, "upper_mark_eV": -0.4}, "Co 3d": {"electrons_per_atom": 7.8, "centre_eV": -2.57, "lower_mark_eV": -4.3, "upper_mark_eV": -0.8}}, "states_at_the_fermi_level_per_eV_per_atom": 0.73, "mean_states_per_eV_per_atom_in_ranges_from_the_fermi_level": {"−1.5 to 0 eV": 0.94, "−0.3 to 0 eV": 0.85, "0 to 0.3 eV": 0.75, "0 to 1.5 eV": 1.21}, "shares_at_the_fermi_level_percent": {"Co 3d": 44, "Zr 4d": 27, "Ta 5d": 18, "the rest": 11}, "states_at_the_fermi_level_per_eV_per_atom_of_its_element": {"Zr 4d": 0.78, "Ta 5d": 1.59, "Co 3d": 0.48}}, "structure": {"cell": {"a": 4.877, "c": 23.876}, "sites": [["Zr", "3a", 0, 0, 0], ["Zr", "3a", 0, 0, 0.1266], ["Zr", "3a", 0, 0, 0.5047], ["Ta", "3a", 0, 0, 0.6292], ["Co", "3a", 0, 0, 0.3142], ["Co", "3a", 0, 0, 0.8145], ["Co", "9b", 0.1662, 0.8338, 0.8987], ["Co", "9b", 0.1673, 0.8327, 0.397]], "relaxed_in": "r²SCAN", "starting_structure": "a calculated one, made by putting other elements into a structure from the Materials Project or the Crystallography Open Database and relaxing it with the learned potential PET-OMat"}, "ground_state": {"method": "r²SCAN", "program": "our DFT code", "energy_above_hull_meV_per_atom": 66, "magnetic_order": "ferromagnetic"}, "notes_on_the_results": {"notes": ["Within 1.5 eV of the Fermi level the density of states, per eV and atom and averaged over about 0.1 eV, is highest (1.92) at +0.65 eV. It stays above half of that from +0.28 to +1.18 eV. Within 1.5 eV of the Fermi level it is lowest (0.69) at −0.85 eV."]}, "run_times": {"this_property": ["Our DFT code, r²SCAN single point with density of states (12 atoms, 9×9×9 k-mesh, 16×16×16 k-mesh for the density of states, spin-polarised): 4.3 min on 16 vCPUs (AMD EPYC)."]}}